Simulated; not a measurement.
{"formula": "SrInAl", "space_group": "C2/m", "property": "relaxed structure and formation energy", "method": {"name": "r²SCAN", "program": "dft", "known_error": "On alloys and other crystals with few anions or none in our tests, it missed measured formation enthalpies by 0.05 eV per atom and volumes by 1.5% on average. Its competing phases and elements may have used any of our builds. Put on one zero, their energies agreed within 0.13 meV per atom in nine of ten, but about one magnetic run in fifty ended in another state."}, "notes": ["A learned potential took the relaxation's first steps, and DFT finished it. No distortion of lower symmetry was looked for, except any that an order of spins or orbitals brings, so the crystal may be unstable against one.", "The hull is built from a list of measured and predicted phases of these elements, in the same method. Most of those were relaxed by a learned potential and then loosely by DFT, which in a few left the potential's cell as it was.", "The states at the Fermi level are averaged over about 0.1 eV.", "The formation energy is relative to fcc Sr (ferromagnetic in r²SCAN, unlike the real metal; the moments lower that metal by about 8 meV per Sr atom), tetragonal In and fcc Al.", "The relaxed crystal is itself among the listed phases, one from the Materials Project."], "caution": "Some of these results are doubtful; see the notes after them.", "structure": {"cell": {"a": 11.451, "b": 4.939, "c": 8.058, "beta": 133.8}, "sites": [["Sr", "4i", 0.0465, 0, 0.2975], ["In", "4i", 0.3314, 0, 0.2627], ["Al", "4i", 0.3467, 0, 0.9074]], "relaxed_in": "r²SCAN", "before_relaxation": {"source": "a calculated one from the Materials Project", "space_group": "C2/m", "cell": {"a": 11.491, "b": 4.968, "c": 8.035, "beta": 133.38}, "sites": [["Sr", "4i", 0.046, 0, 0.2967], ["In", "4i", 0.331, 0, 0.2629], ["Al", "4i", 0.3476, 0, 0.9072]]}}, "values": {"formation_energy_eV_per_atom": -0.446, "energy_above_hull_meV_per_atom": 15, "cohesive_energy_eV_per_atom": 3.04, "band_gap_eV": 0.0, "states_at_fermi_level_per_eV_per_atom": 0.24, "unenhanced_sommerfeld_coefficient_mJ_per_K2_per_mol_of_atoms": 0.57, "density_g_per_cm3": 4.63, "volume_Å3_per_atom": 27.41, "magnetic_order": "none", "dimensions_of_bonding": 3, "is_polar": false, "nearest_neighbours_Å": {"Al–Al": 2.7, "In–Al": 2.88, "Sr–Al": 3.36}, "neighbours": {"Sr": "6 Al at 3.36 to 3.62 Å, 6 In at 3.36 to 3.71 Å and 4 Sr (1 at 4.07, 1 at 4.13 and 2 at 4.17 Å)", "In": "3 Al (2 at 2.88 and 1 at 2.99 Å), 1 In at 3.02 Å and 6 Sr at 3.36 to 3.71 Å", "Al": "1 Al at 2.70 Å, 3 In (2 at 2.88 and 1 at 2.99 Å) and 6 Sr at 3.36 to 3.62 Å"}, "lowest_mixture_of_other_formulas": [{"formula": "SrAl2", "space_group": "Imma", "share_of_atoms": 0.5, "formation_energy_eV_per_atom": -0.3, "structure_is_from": "the Materials Project"}, {"formula": "SrIn2", "space_group": "P6_3/mmc", "share_of_atoms": 0.5, "formation_energy_eV_per_atom": -0.621, "structure_is_from": "the Materials Project"}], "energy_above_that_mixture_meV_per_atom": 15}, "notes_on_the_results": {"notes": ["Learned potentials relaxed some other structures of this formula and put them higher, and DFT didn't calculate them, so one may still be lower. The nearest is in space group P-6m2, and is estimated to lie about 45 meV per atom higher.", "No moments survive from a start with parallel spins.", "Its electrons could fill whole bands, but these overlap the next by at least 0.89 eV."]}, "run_times": {"relaxation_and_ground_state": ["The learned potential PET-MAD, first guess at the structure, which DFT may not use (6 atoms): 17 s on 4 vCPUs (AMD EPYC).", "r²SCAN single point, 4 runs (6 atoms): from 7 s (180 k-points, light settings) to 16 s (560 k-points) on 4 vCPUs (AMD EPYC), summing to 45 s.", "r²SCAN relaxation, 2 runs (6 atoms, 5 steps): 10 s (256 k-points) and 29 s (560 k-points) on 16 vCPUs (AMD EPYC).", "r²SCAN single point with band energies (6 atoms, 288 k-points, bands at 368 k-points): 10 s on 16 vCPUs (AMD EPYC).", "Together these used 17 vCPU-minutes."]}}